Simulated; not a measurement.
{"formula": "LaNi3Pt2", "space_group": "P6/mmm", "property": "plasma frequency and Fermi velocity", "method": {"name": "r²SCAN", "program": "The DFT code and BoltzTraP2 26.3.1", "known_error": "In our tests on 28 metals, its plasma frequencies missed the measured ones by 13% in the median and were mostly too high, most of all in the magnets Fe and FeSn, at 1.7 and 2.6 times the measured."}, "notes": ["BoltzTraP2 interpolated the bands from 444 irreducible k-points. The sums over the Fermi surface are at 300 K, without spin–orbit coupling. The plasma frequency is Drude's, unscreened. All electrons are taken to have one mean free path λ, which isn't calculated. Correlations that make electrons heavier are left out.", "These are the figures of the magnetic order that is given, and can change much with that order.", "The remaining notes are on the crystal's structure and ground state.", "r²SCAN can give a metal moments that are too large, or that the real one lacks, and can choose the wrong order."], "values": {"plasma_frequency_eV": 4.32, "rms_fermi_velocity_1e5_m_per_s": 4.26, "resistivity_times_mean_free_path_1e-16_ohm_m2": 12.8, "lowest_plasma_frequency_eV": 3.69, "highest_plasma_frequency_eV": 5.38, "resistivity_times_mean_free_path_along_best_axis_1e-16_ohm_m2": 8.75, "resistivity_times_mean_free_path_along_worst_axis_1e-16_ohm_m2": 16.7, "spin_polarisation_of_current_percent": 15}, "structure": {"cell": {"a": 5.195, "c": 4.159}, "sites": [["La", "1a", 0, 0, 0], ["Ni", "3g", 0.5, 0, 0.5], ["Pt", "2c", "1/3", "2/3", 0]], "relaxed_in": "r²SCAN", "starting_structure": "a calculated one from the Open Quantum Materials Database"}, "ground_state": {"method": "r²SCAN", "program": "dft", "energy_above_hull_meV_per_atom": 92, "magnetic_order": "ferromagnetic"}, "notes_on_the_results": {"notes": ["The plasma frequency is 3.69 eV in the ab plane and 5.38 along c, with a root mean square of 4.32.", "The resistivity times λ is 16.7 × 10⁻¹⁶ Ω m² in the ab plane and 8.75 along c, with a harmonic mean of 12.8.", "The mean plasma frequency is 3.27 eV for the majority spin and 2.82 eV for the minority spin, which add in squares. In these sums the two spins have 0.14 and 0.50 states per eV and atom, with root-mean-square velocities of 6.90 and 3.15 × 10⁵ m/s. With one relaxation time, the current's spin polarisation is 15%, in favour of the majority spin.", "The remaining notes are on the crystal's structure and ground state.", "The crystal lies 92 meV per atom above another structure of this formula, one built by analogy with a form of LaNi₃Rh₂, in space group Cmmm."]}, "run_times": {"this_property": ["r²SCAN single point with band energies (6 atoms, 1,200 k-points, bands at 72 k-points, spin-polarised): 39 s on 4 vCPUs (Intel Xeon).", "r²SCAN single point with band energies, 4 runs (6 atoms, 1,200 k-points, spin-polarised): from 11 s (bands at 444 k-points) to 38 s (bands at 320 k-points) on 16 vCPUs, summing to 1.7 min.", "BoltzTraP2, band interpolation and Boltzmann transport, 3 runs (6 atoms, 12 bands): from 8 s (444 irreducible k-points) to 11 s (189 irreducible k-points) on 4 vCPUs (AMD EPYC), summing to 28 s.", "Together these used 32 vCPU-minutes."]}}